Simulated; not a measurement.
{"formula": "La6Ru3Bi", "space_group": "P2_1/m", "property": "Mössbauer parameters", "of": {"nucleus": "99Ru"}, "method": {"name": "r²SCAN", "program": "dft", "known_error": "In our tests its isomer shifts missed 11 measured ones by 0.06 mm/s on average, of a range of 1.9."}, "notes": ["The parameters are for atoms at rest. Velocities are for the γ ray of 89.4 keV. The coupling is eQVzz, for the excited level's tabulated quadrupole moment Q of +231 mb (Stone, IAEA, INDC(NDS)-0833, 2021). A site's number counts its element's sites in the structure's order.", "The isomer shift is against Ru metal, from the density at the nucleus by a straight line that is fitted to the measured shifts of 11 sites. Four of those are complex ions, which we calculated in salts of our own choice. We haven't compared this nucleus's calculated couplings with measured ones.", "Spin–orbit coupling is left out, which can move the gradients at and beside Bi. In our tests it moved some heavy elements' by next to nothing, and Bi's in Bi₂Se₃ by over half.", "Where the asymmetry is near 1, the signs and Vzz's axis say little."], "structure": {"cell": {"a": 12.002, "b": 4.436, "c": 11.888, "beta": 107.73}, "sites": [["La", "2e", 0.034, 0.25, 0.3956], ["La", "2e", 0.1057, 0.25, 0.9434], ["La", "2e", 0.3607, 0.25, 0.5585], ["La", "2e", 0.5701, 0.25, 0.9125], ["La", "2e", 0.7321, 0.25, 0.2306], ["La", "2e", 0.7977, 0.25, 0.7272], ["Ru", "2e", 0.0089, 0.25, 0.1706], ["Ru", "2e", 0.348, 0.25, 0.8811], ["Ru", "2e", 0.813, 0.25, 0.5036], ["Bi", "2e", 0.4274, 0.25, 0.3042]], "relaxed_in": "r²SCAN", "starting_structure": "a calculated one from the Alexandria database"}, "values": {"sites": {"Ru1": {"isomer_shift_mm_per_s": 0.3, "quadrupole_coupling_mm_per_s": -0.77, "Vzz_1e21_V_per_m2": -9.95, "asymmetry": 0.23, "Vzz_axis": "at 70° to its shortest bond (to La)"}, "Ru2": {"isomer_shift_mm_per_s": 0.3, "quadrupole_coupling_mm_per_s": -0.93, "Vzz_1e21_V_per_m2": -12.0, "asymmetry": 0.1, "Vzz_axis": "at 76° to its shortest bond (to La)"}, "Ru3": {"isomer_shift_mm_per_s": 0.39, "quadrupole_coupling_mm_per_s": -0.34, "Vzz_1e21_V_per_m2": -4.43, "asymmetry": 0.96, "Vzz_axis": "along a"}}, "mean_isomer_shift_mm_per_s": 0.33}, "ground_state": {"method": "r²SCAN", "program": "dft", "energy_above_hull_meV_per_atom": 66, "magnetic_order": "none"}, "notes_on_the_results": {"notes": ["By Löwdin's projections, Ru1's d orbitals hold 7.60 electrons, and dxy + dx²−y² − (dxz + dyz)/2 − dz² is −0.04, with z along the axis of Vzz; Ru2's d orbitals hold 7.58 electrons, and dxy + dx²−y² − (dxz + dyz)/2 − dz² is −0.05, with z along the axis of Vzz; Ru3's d orbitals hold 7.60 electrons, and dxy + dx²−y² − (dxz + dyz)/2 − dz² is −0.04, with z along the axis of Vzz. These counts move charge from anions to cations, so they compare only between sites with like neighbours, and to about 0.03 electron. A positive imbalance makes Vzz more positive, but uneven p orbitals, which aren't counted, often outweigh it.", "The remaining notes are on the crystal's structure and ground state.", "Started from a learned potential's guess instead, DFT relaxes the crystal into another form, with space group P2_1/m and 29.87 Å³ per atom, which is 4 meV per atom lower."]}, "run_times": {"this_property": ["r²SCAN single point with electric field gradients, 2 runs (20 atoms): 38 s (144 k-points) and 82 s (336 k-points) on 16 vCPUs (Intel Xeon).", "r²SCAN single point (20 atoms, 144 k-points): 1.7 min on 16 vCPUs (Intel Xeon).", "Together these used 59 vCPU-minutes."]}}